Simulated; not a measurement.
{"formula": "Cs3CeY2Te6", "space_group": "C2/m", "property": "band gap", "method": {"name": "HSE06, without phonons or spin–orbit coupling", "program": "dft", "known_error": "We have no test on such magnets, and in our tests on 44 magnetic insulators of 3d metals HSE06 missed the measured gap by 0.7 eV on average."}, "notes": ["The least direct gap is taken within one spin.", "Spin–orbit coupling, which is left out, splits a partly filled f shell, and may change this gap markedly.", "Coordinates of k are in the reciprocal axes of the conventional cell.", "The remaining notes are on the crystal's structure and ground state.", "r²SCAN leaves the 4f electron of trivalent Ce at the Fermi level, which can make an insulator a metal. A partly filled 4f shell has several states in r²SCAN, and a calculation can end in one that is up to 0.1 eV per atom above the lowest.", "r²SCAN+rVV10 can choose the wrong magnetic order, or give one to a crystal that really has none."], "caution": "The crystal's structure or ground state is in some doubt; see the notes after the results.", "values": {"band_gap_eV": 2.02, "gap_type": "between opposite spins", "valence_top_at": "Γ", "conduction_bottom_at": "zone-boundary point k = (0, 1, 0)", "least_direct_gap_eV": 2.59, "least_direct_gap_at": "zone-boundary point k = (0, 1, 0)", "band_gap_with_spin_orbit_eV": null}, "structure": {"cell": {"a": 7.907, "b": 13.695, "c": 9.239, "beta": 106.58}, "sites": [["Cs", "2a", 0, 0, 0], ["Cs", "4g", 0, 0.3364, 0], ["Ce", "2d", 0, 0.5, 0.5], ["Y", "4h", 0, 0.167, 0.5], ["Te", "4i", 0.2218, 0, 0.6923], ["Te", "8j", 0.2358, 0.3289, 0.6938]], "relaxed_in": "r²SCAN+rVV10", "starting_structure": "a calculated one from the Alexandria database"}, "ground_state": {"method": "r²SCAN+rVV10", "program": "dft", "energy_above_hull_meV_per_atom": 3, "band_gap_eV": 0.98, "band_gap_with_spin_orbit_eV": 0.92, "magnetic_order": "ferromagnetic", "kind_of_order_is_decided_in_this_method": false}, "notes_on_the_results": {"notes": ["The valence top is in the minority spin, and the conduction bottom in the other.", "HSE06 with spin–orbit coupling isn't set up here for magnets. The change that the coupling makes in r²SCAN+rVV10 would leave a gap of 1.96 eV, but what it does to this partly filled shell there needn't hold in HSE06.", "The remaining notes are on the crystal's structure and ground state.", "The magnetic order is undecided, since the lowest states are too close to rank with confidence. The spins lie 7.9 Å or more apart and hardly couple, so they would be paramagnetic at all but the lowest temperatures."]}, "run_times": {"this_property": ["HSE06 single point with band energies (12 atoms, 18 k-points, bands at 4 k-points, spin-polarised): 7.9 min on 16 vCPUs (Intel Xeon)."]}}